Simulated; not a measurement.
{"material": "amorphous SiO₂/largely crystalline HfO₂ with an oxide layer of 75% Ba and 25% Dy", "family": "dipole layers between amorphous silica and largely crystalline hafnia", "design": {"dopant": "Ba", "codopant": "Dy", "share": 25}, "added_cations_1e14_per_cm2": {"Ba": 5.44, "Dy": 1.81}, "method": "Learned potentials made this structure. NEP89 quenched the two films, and PET-MAD relaxed them, and then, with every mass set to 25 u, melted the middle of the stack at 5000 K, held it at 3200 K for 4.5 ps, cooled it to 1400 K in 9 ps and then to 100 K, and relaxed it. r²SCAN in our DFT code at 500 eV (PAW, Γ point, dipole correction) then relaxed it for up to 12 steps, towards 0.12 eV/Å. Atoms tagged 0 stayed where the potentials put them, and those tagged 2 moved as one body. The undoped stacks' and crystalline oxides' values were calculated beforehand in our DFT code, with the same PAW files. A threshold shift is the vacuum step of a blank, which is the same stack with a layer of HfO₂, less this stack's. The learned potential is poor for open 4f shells, so it melted Y in place of Dy, and only the DFT relaxation tells the two apart. There Dy is trivalent, with its 4f electrons held in the core, so their levels are left out of the gap.", "check_against_measurements": "This method missed its check: for six elements, differences between mean shifts were 0.32 V off, where 0.25 was allowed and predicting no change gives 0.44. That supports a large change's direction, and not its size. The other quantities are unchecked. No measured shift was compared for Ba. Measured with Dy alone, in other stacks: about −0.25 V from a 1 nm cap, of which an unknown share reached the interface (Van Elshocht et al., Journal of Vacuum Science and Technology B 27, 209, 2009).", "limits": "There is no silicon channel, gate metal or fixed charge, and the layer was put at the interface by hand. The potentials have no explicit long-range electrostatics. PET-MAD's energies favour large dipoles more than r²SCAN's do, so it probably exaggerates differences between layers. The slab's free faces can set its gap. The melt's height is fixed by an assumed volume for each oxide, which the added thickness mostly repeats.", "note": "This is one small glass. Its step scatters from glass to glass by 0.6 to 1.2 V, depending on the layer, so only the mean of many is a prediction. A state's shares are as our DFT code divides it among the atoms, and another division would give other shares.", "caution": "Some of these results are doubtful; see the notes after them.", "zero_of_the_shifts": "The blank only adds HfO₂ to HfO₂, which should shift nothing, yet its vacuum step lies 0.26 ± 0.05 V from that of the stack with no layer, for an unknown cause. So the zero of these shifts is unsure by about that much, and those from the blank were mostly more negative than the measured ones.", "threshold_shift_of_all_cells_V": {"mean": -1.202, "standard_error": 0.08, "cells": 128, "mean_from_the_stack_with_no_layer": -0.937}, "r2SCAN": {"vacuum_step_hafnia_less_silica_eV": 0.608, "slab_gap_eV": 3.393, "highest_filled_state_shares": {"O": 0.95, "Si": 0.0, "Hf": 0.05, "Ba": 0.0, "Dy": 0.0}, "lowest_empty_state_shares": {"O": 0.64, "Si": 0.32, "Hf": 0.0, "Ba": 0.03, "Dy": 0.0}, "threshold_shift_V": -2.248, "largest_force_left_eV_per_angstrom": 0.093, "dopants": {"Ba": {"effective_coordination_number": 5.17, "oxygen_bond_angstrom": 2.701, "share_of_its_oxygens_on_Si": 0.54, "share_of_its_oxygens_on_Hf": 0.68}, "Dy": {"effective_coordination_number": 6.06, "oxygen_bond_angstrom": 2.311, "share_of_its_oxygens_on_Si": 0.23, "share_of_its_oxygens_on_Hf": 0.77}}, "Si_O_Si_bridges": 41, "oxygens_on_one_Si": 14, "O_O_bonds": 0}, "HSE06_on_that_structure": {"vacuum_step_hafnia_less_silica_eV": 0.547, "slab_gap_eV": 4.409}, "structure_from_the_learned_potentials": {"cell_angstrom": [10.5, 10.5, 29.0], "elements": "O O Si O Si O Si O O O O Si O Si O O Si O O O O O O Si O O O O Si O O O Si Si Si O O Si O O Si O Si O O Si Si O O Si O Si Si O Si Si O O O O O O O O O O O Si O O Si Si O O Hf Hf O O O Hf Hf O O O O Hf Hf O Hf O Hf Hf O O O O O O O Hf Hf O O O O O O O O O Hf Hf O O O Hf Hf O O Hf O Hf O O O O Hf O Hf Hf O Hf Hf O O O O O Hf O Hf O O O O O Ba O O Ba Ba O Dy Ba O O Dy O O Ba Ba", "tags": "00001100111011010101000000110000100001011011001110101111010001100100101011122122111212212221211121221111211112211212122221222111222112221212122111111111111111111", "positions_angstrom": [[2.664, 7.051, 7.232], [5.564, 3.476, 7.703], [6.219, 0.589, 6.733], [2.446, 10.055, 8.643], [5.07, 3.151, 11.729], [0.35, 8.954, 10.087], [6.163, 3.412, 6.203], [1.375, 8.033, 5.199], [6.613, 6.014, 17.139], [6.515, 6.761, 9.713], [9.834, 0.381, 8.944], [8.824, 4.387, 7.021], [5.488, 6.464, 12.01], [7.959, 6.426, 17.971], [7.292, 1.156, 7.845], [1.285, 3.638, 12.546], [5.41, 6.345, 5.709], [3.974, 7.018, 9.656], [6.736, 7.254, 5.4], [9.249, 8.589, 12.112], [0.376, 8.959, 7.451], [8.032, 5.595, 7.701], [9.531, 3.603, 8.261], [0.558, 3.048, 8.283], [3.46, 4.846, 8.282], [6.916, 9.828, 5.999], [4.68, 1.692, 12.25], [8.047, 9.616, 9.946], [0.179, 8.973, 5.852], [4.008, 6.889, 5.015], [3.392, 2.081, 8.304], [5.607, 4.732, 5.386], [0.468, 2.772, 11.403], [7.649, 8.38, 6.191], [3.836, 6.4, 8.159], [9.908, 4.815, 5.88], [5.872, 1.86, 5.736], [9.23, 8.605, 10.509], [5.21, 6.528, 7.308], [0.408, 2.216, 14.681], [8.032, 2.359, 11.668], [7.77, 8.082, 7.801], [5.297, 7.361, 10.637], [10.112, 4.825, 14.077], [9.162, 8.438, 5.553], [3.307, 0.58, 7.681], [7.807, 6.808, 8.776], [7.818, 1.72, 10.191], [9.405, 3.259, 11.534], [0.934, 4.253, 5.775], [0.683, 1.209, 11.668], [4.21, 3.451, 8.567], [8.213, 0.576, 9.153], [9.766, 10.018, 15.272], [0.63, 9.855, 8.751], [4.518, 5.842, 13.194], [0.987, 2.714, 5.153], [4.649, 3.388, 10.148], [1.383, 4.032, 7.304], [1.86, 5.415, 5.142], [4.829, 0.07, 7.429], [1.013, 3.074, 9.846], [6.734, 3.341, 11.941], [2.594, 0.757, 6.226], [7.766, 3.491, 6.221], [8.251, 1.177, 12.74], [0.278, 0.039, 5.346], [2.464, 6.873, 5.612], [1.555, 9.255, 13.111], [0.528, 1.597, 7.535], [0.794, 3.759, 14.193], [1.073, 1.298, 6.005], [2.16, 6.212, 19.984], [2.54, 3.134, 19.654], [0.033, 5.233, 19.536], [2.492, 8.698, 23.564], [1.022, 8.701, 22.17], [1.632, 9.712, 16.151], [8.992, 8.709, 21.963], [2.494, 1.696, 23.563], [9.051, 9.043, 19.79], [9.99, 1.755, 17.914], [5.08, 6.786, 20.243], [1.346, 10.449, 23.985], [1.006, 7.188, 15.212], [2.493, 5.194, 23.561], [10.41, 3.447, 22.448], [3.595, 8.617, 18.984], [7.747, 5.2, 23.548], [3.791, 6.947, 23.934], [5.156, 6.949, 22.458], [4.021, 1.688, 19.817], [3.79, 10.447, 23.939], [7.616, 7.592, 19.074], [2.429, 0.401, 19.473], [1.989, 4.382, 15.149], [8.993, 1.699, 21.966], [0.791, 4.842, 17.82], [1.025, 5.197, 22.165], [5.154, 10.448, 22.461], [3.885, 5.136, 19.765], [8.951, 6.998, 16.783], [5.028, 10.466, 20.382], [8.673, 5.203, 18.762], [3.739, 8.702, 21.978], [1.264, 7.531, 17.846], [10.32, 7.241, 20.254], [5.1, 3.48, 20.274], [4.14, 9.744, 15.041], [6.268, 8.7, 22.165], [5.157, 3.448, 22.458], [10.356, 8.402, 16.467], [10.374, 3.364, 20.283], [6.27, 1.697, 22.171], [3.629, 5.147, 17.757], [10.412, 6.949, 22.447], [1.869, 8.127, 19.666], [9.043, 6.952, 23.916], [6.6, 10.446, 23.983], [7.745, 8.7, 23.55], [8.996, 5.2, 21.963], [5.503, 7.4, 16.149], [1.346, 3.449, 23.985], [9.042, 10.451, 23.926], [3.742, 1.695, 21.977], [4.758, 1.473, 17.975], [2.01, 5.901, 16.665], [5.239, 5.654, 14.636], [7.748, 1.697, 23.554], [10.408, 10.451, 22.451], [3.79, 3.444, 23.934], [5.718, 8.705, 19.509], [0.989, 1.795, 19.308], [6.27, 5.2, 22.164], [6.601, 3.452, 23.979], [1.349, 6.946, 23.979], [5.612, 8.878, 17.524], [9.041, 3.45, 23.919], [0.397, 1.023, 16.33], [3.742, 5.194, 21.978], [2.609, 8.542, 14.667], [1.024, 1.7, 22.169], [6.602, 6.95, 23.978], [10.356, 0.082, 20.352], [9.96, 9.449, 18.069], [3.253, 6.874, 13.298], [3.086, 10.461, 11.346], [9.042, 7.113, 9.833], [3.482, 7.306, 16.106], [6.242, 9.968, 13.281], [4.178, 3.185, 16.128], [4.293, 4.305, 12.623], [3.57, 10.186, 17.334], [0.863, 6.566, 12.417], [7.398, 10.034, 19.723], [5.198, 8.884, 11.072], [10.136, 10.44, 13.141], [2.044, 1.612, 17.201], [6.692, 8.02, 14.784], [7.856, 5.814, 14.293], [7.834, 2.138, 19.658]]}, "structure_after_r2SCAN": {"cell_angstrom": [10.5, 10.5, 29.0], "elements": "O O Si O Si O Si O O O O Si O Si O O Si O O O O O O Si O O O O Si O O O Si Si Si O O Si O O Si O Si O O Si Si O O Si O Si Si O Si Si O O O O O O O O O O O Si O O Si Si O O Hf Hf O O O Hf Hf O O O O Hf Hf O Hf O Hf Hf O O O O O O O Hf Hf O O O O O O O O O Hf Hf O O O Hf Hf O O Hf O Hf O O O O Hf O Hf Hf O Hf Hf O O O O O Hf O Hf O O O O O Ba O O Ba Ba O Dy Ba O O Dy O O Ba Ba", "tags": "00001100111011010101000000110000100001011011001110101111010001100100101011122122111212212221211121221111211112211212122221222111222112221212122111111111111111111", "positions_angstrom": [[2.664, 7.051, 7.232], [5.564, 3.476, 7.703], [6.219, 0.589, 6.733], [2.446, 10.055, 8.643], [5.193, 3.023, 11.651], [0.302, 8.926, 10.047], [6.163, 3.412, 6.203], [1.375, 8.033, 5.199], [6.76, 5.643, 16.872], [6.517, 6.686, 9.691], [9.824, 0.388, 8.925], [8.824, 4.387, 7.021], [5.465, 6.17, 11.907], [8.092, 6.178, 17.643], [7.292, 1.156, 7.845], [1.338, 3.5, 12.441], [5.41, 6.345, 5.709], [3.981, 7.018, 9.646], [6.736, 7.254, 5.4], [9.168, 8.512, 12.046], [0.376, 8.959, 7.451], [8.032, 5.595, 7.701], [9.531, 3.603, 8.261], [0.558, 3.048, 8.283], [3.46, 4.846, 8.282], [6.916, 9.828, 5.999], [4.964, 1.523, 12.108], [8.035, 9.582, 9.888], [0.179, 8.973, 5.852], [4.008, 6.889, 5.015], [3.392, 2.081, 8.304], [5.607, 4.732, 5.386], [0.54, 2.674, 11.286], [7.649, 8.38, 6.191], [3.836, 6.4, 8.159], [9.908, 4.815, 5.88], [5.872, 1.86, 5.736], [9.201, 8.56, 10.456], [5.21, 6.528, 7.308], [0.415, 1.986, 14.454], [8.098, 2.311, 11.619], [7.77, 8.082, 7.801], [5.31, 7.225, 10.662], [10.049, 4.57, 13.927], [9.162, 8.438, 5.553], [3.307, 0.58, 7.681], [7.798, 6.793, 8.762], [7.766, 1.681, 10.165], [9.479, 3.171, 11.377], [0.934, 4.253, 5.775], [0.797, 1.109, 11.421], [4.21, 3.451, 8.567], [8.205, 0.552, 9.137], [9.652, 9.774, 14.89], [0.627, 9.858, 8.76], [4.437, 5.59, 13.062], [0.987, 2.714, 5.153], [4.723, 3.352, 10.107], [1.383, 4.032, 7.304], [1.86, 5.415, 5.142], [4.829, 0.07, 7.429], [1.098, 3.119, 9.789], [6.836, 3.346, 11.92], [2.594, 0.757, 6.226], [7.766, 3.491, 6.221], [8.362, 1.145, 12.676], [0.278, 0.039, 5.346], [2.464, 6.873, 5.612], [1.544, 9.026, 12.697], [0.528, 1.597, 7.535], [0.768, 3.554, 14.052], [1.073, 1.298, 6.005], [2.333, 6.106, 19.543], [2.693, 2.969, 19.122], [0.215, 5.095, 19.187], [2.634, 8.53, 23.067], [1.163, 8.533, 21.673], [1.593, 9.553, 15.638], [9.134, 8.541, 21.466], [2.636, 1.528, 23.066], [9.184, 8.905, 19.277], [9.964, 1.683, 17.621], [5.239, 6.608, 19.753], [1.488, 10.281, 23.487], [1.063, 7.0, 14.836], [2.635, 5.026, 23.064], [10.551, 3.279, 21.951], [3.738, 8.433, 18.579], [7.888, 5.032, 23.051], [3.933, 6.779, 23.436], [5.298, 6.78, 21.961], [4.151, 1.503, 19.316], [3.931, 10.279, 23.442], [7.741, 7.408, 18.667], [2.574, 0.192, 19.102], [1.977, 4.228, 14.929], [9.134, 1.53, 21.469], [0.934, 4.791, 17.448], [1.166, 5.029, 21.668], [5.295, 10.28, 21.963], [4.045, 4.993, 19.292], [9.04, 6.776, 16.442], [5.193, 10.326, 19.886], [8.842, 4.998, 18.442], [3.88, 8.534, 21.48], [1.34, 7.542, 17.485], [10.466, 7.1, 19.792], [5.244, 3.31, 19.762], [4.037, 9.828, 14.455], [6.41, 8.531, 21.667], [5.299, 3.279, 21.96], [10.397, 8.195, 16.058], [10.55, 3.202, 19.839], [6.412, 1.528, 21.674], [3.84, 5.146, 17.258], [10.553, 6.78, 21.949], [2.034, 8.053, 19.362], [9.185, 6.784, 23.419], [6.742, 10.278, 23.485], [7.887, 8.532, 23.052], [9.138, 5.032, 21.466], [5.475, 6.98, 16.003], [1.488, 3.28, 23.487], [9.183, 10.283, 23.429], [3.884, 1.527, 21.48], [4.745, 1.215, 17.433], [2.118, 5.86, 16.331], [5.067, 5.37, 14.537], [7.889, 1.529, 23.056], [10.55, 10.283, 21.954], [3.932, 3.276, 23.436], [5.87, 8.562, 19.065], [1.112, 1.614, 18.889], [6.412, 5.032, 21.666], [6.743, 3.284, 23.482], [1.49, 6.778, 23.482], [5.72, 8.676, 17.089], [9.182, 3.282, 23.422], [0.228, 0.722, 16.101], [3.884, 5.026, 21.48], [2.654, 8.445, 14.246], [1.166, 1.531, 21.671], [6.744, 6.782, 23.48], [10.569, -0.179, 19.862], [9.957, 9.496, 17.489], [3.193, 6.623, 13.056], [3.282, 10.376, 11.319], [9.045, 7.065, 9.787], [3.511, 7.43, 15.832], [6.475, 9.787, 13.362], [4.041, 2.889, 15.657], [4.272, 4.028, 12.565], [3.562, 9.905, 16.902], [0.757, 6.357, 12.261], [7.557, 9.894, 19.251], [5.298, 8.713, 11.189], [10.239, 10.318, 12.898], [1.93, 1.291, 16.91], [6.563, 7.6, 14.569], [7.76, 5.424, 14.093], [7.916, 2.115, 19.224]]}, "notes_on_the_results": {"known_limit": "Where our DFT code holds a lanthanide's 4f shell in the core, it uses pslibrary's PAW files with an added f projector. That projector was set by agreement with VASP, so a repeat in VASP isn't wholly independent. "}, "run_times": ["melt and quench of 2 cells with the learned potential PET-MAD, 64 runs (161 atoms): 2,192 to 5,043 s each on 4 vCPUs (AMD EPYC, Intel Xeon).", "r²SCAN relaxation in our DFT code, 128 runs (161 atoms): 113 to 1,314 s each on 16 vCPUs (AMD EPYC, Intel Xeon).", "HSE06 single point in our DFT code, 4 runs (161 atoms): 537 to 1,134 s each on 16 vCPUs (AMD EPYC, Intel Xeon)."]}